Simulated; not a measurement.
{"series": "Ni(CH3NC(CH3)NCH2)* → Ni* + CH3NC(CH3)NCH2*, on the clean faces of conductors", "what_changes": "the face", "about": "These values are gathered from the members' own records, and the series may have further members that aren't given here. A pair of members is compared in the methods that have both. The methods disagree on it if two put it in opposite orders, each by more than any stated margin, and it's otherwise too close to tell if one is within that margin. Signs are counted likewise. A percentage is null where the mean size is within the margin. Agreement between methods doesn't show that they're right.", "quantities": [{"quantity": "the reaction's energy, in eV", "methods_and_checks": ["Plane-wave PAW DFT. rev-vdW-DF2 made the structures and vibrations, from starts that learned potentials proposed, and r²SCAN+rVV10, optB88-vdW and RPBE are single points on those structures. optB88-vdW is close kin to rev-vdW-DF2, so their agreement shows little, and RPBE has no dispersion, so it binds large fragments too weakly. A star marks what is adsorbed. Each fragment is alone in its cell on a clean face, where a film that grows is crowded and rough. Energies are electronic, with no zero-point energy unless they say so. Against 9 binding energies of H, O and small molecules on Ru, Rh and Ir, derived from measurements, the mean absolute error was 0.33 eV (29% of the mean size) in rev-vdW-DF2, 0.49 (43%) in r²SCAN+rVV10, 0.33 (29%) in optB88-vdW and 0.29 (25%) in RPBE. In rev-vdW-DF2, all of them were too strong. RPBE's error is mostly that of NH₃ and two alkanes, which it binds too weakly or not at all. In rev-vdW-DF2, 7 differences between them of over 0.2 eV (0.61 on average) were 25% off, and 100% had the right sign. So rev-vdW-DF2 missed our pass mark (0.2 eV and 25%, with differences under 50% off and 85% right in sign). Trends between faces are barely tested. No measured case had a halogen, a precursor or a large ligand, or was on Mo or a compound. In all 26 whole reactions that were checked against tabulated enthalpies (of metal halides, carbonyls and RuO₄), all four methods put the way from the gaseous precursor to the film too far uphill, by a mean 1.6 to 1.9 eV a molecule (47% to 57% of the mean size). Their spread doesn't show this error, and how it's shared among the steps is unknown."], "members": [{"member": "Ni(111)", "rev-vdW-DF2": 0.18, "r²SCAN+rVV10": 0.16, "optB88-vdW": 0.13, "RPBE": 0.38}, {"member": "NiAl(100)", "rev-vdW-DF2": -0.29, "r²SCAN+rVV10": -0.19, "optB88-vdW": -0.33, "RPBE": -0.46}, {"member": "NiAl(110)", "rev-vdW-DF2": 0.08, "r²SCAN+rVV10": 0.12, "optB88-vdW": 0.09, "RPBE": 0.3}, {"member": "NiSi(010)", "rev-vdW-DF2": -0.06, "r²SCAN+rVV10": -0.12, "optB88-vdW": -0.05, "RPBE": 0.06}, {"member": "NiSi(111)", "rev-vdW-DF2": 0.2, "r²SCAN+rVV10": 0.24, "optB88-vdW": 0.23, "RPBE": 0.39}, {"member": "Ni₂Al₃(10-11)", "rev-vdW-DF2": -0.21, "r²SCAN+rVV10": -0.12, "optB88-vdW": -0.25, "RPBE": -0.38}, {"member": "δ-Ni₂Si(100)", "rev-vdW-DF2": 0.02, "r²SCAN+rVV10": 0.1, "optB88-vdW": -0.05, "RPBE": -0.07}], "agreement": {"margin": 0.05, "all methods but RPBE": {"on_each_member's_sign": {"agree": 5, "disagree": 0, "too_close_to_tell": 2}, "on_each_pair's_order": {"agree": 16, "disagree": 0, "too_close_to_tell": 5}}, "all methods": {"on_each_member's_sign": {"agree": 5, "disagree": 2}, "on_each_pair's_order": {"agree": 16, "disagree": 1, "too_close_to_tell": 4}}, "r²SCAN+rVV10 against rev-vdW-DF2": {"on_each_member's_sign": {"agree": 6, "disagree": 0, "too_close_to_tell": 1}, "on_each_pair's_order": {"agree": 17, "disagree": 0, "too_close_to_tell": 4}, "mean_difference": 0.0386, "mean_absolute_difference_as_percent_of_the_mean_size": 41.3, "mean_absolute_difference_in_changes_between_members_as_percent_of_their_mean_size": 31.0}, "optB88-vdW against rev-vdW-DF2": {"on_each_member's_sign": {"agree": 5, "disagree": 0, "too_close_to_tell": 2}, "on_each_pair's_order": {"agree": 18, "disagree": 0, "too_close_to_tell": 3}, "mean_difference": -0.0214, "mean_absolute_difference_as_percent_of_the_mean_size": 24.0, "mean_absolute_difference_in_changes_between_members_as_percent_of_their_mean_size": 19.7}, "RPBE against rev-vdW-DF2": {"on_each_member's_sign": {"agree": 5, "disagree": 1, "too_close_to_tell": 1}, "on_each_pair's_order": {"agree": 19, "disagree": 1, "too_close_to_tell": 1}, "mean_difference": 0.0429, "mean_absolute_difference_as_percent_of_the_mean_size": 111.5, "mean_absolute_difference_in_changes_between_members_as_percent_of_their_mean_size": 91.6}}}, {"quantity": "the barrier, as the rise from the reactants to the highest of them, the top and the products, in eV", "methods_and_checks": ["Plane-wave PAW DFT. rev-vdW-DF2 made the structures and vibrations, from starts that learned potentials proposed, and r²SCAN+rVV10, optB88-vdW and RPBE are single points on those structures. optB88-vdW is close kin to rev-vdW-DF2, so their agreement shows little, and RPBE has no dispersion, so it binds large fragments too weakly. A star marks what is adsorbed. Each fragment is alone in its cell on a clean face, where a film that grows is crowded and rough. Energies are electronic, with no zero-point energy unless they say so. Against 15 barriers of small molecules on Ru, Rh, Ir and NiAl, derived from measurements (three are those of functionals that match molecular beams, one of them RPBE), the mean absolute error was 0.41 eV (46% of the mean size) in rev-vdW-DF2, 0.50 (55%) in r²SCAN+rVV10, 0.35 (39%) in optB88-vdW and 0.16 (18%) in RPBE. On average rev-vdW-DF2 put the 7 from the gas 0.56 eV (77%) too low, the 5 splittings on the surface 0.29 eV (31%) too low and the 3 recombinations 0.28 eV (22%) too high. In rev-vdW-DF2, 29 differences between them of over 0.2 eV (0.87 on average) were 58% off, and 86% had the right sign. So rev-vdW-DF2 missed our pass mark (0.2 eV and 25%, with differences under 50% off and 85% right in sign). RPBE met it. Trends between faces are barely tested. No measured case had a halogen, a precursor or a large ligand, or was on Mo or a silicide. In all 26 whole reactions that were checked against tabulated enthalpies (of metal halides, carbonyls and RuO₄), all four methods put the way from the gaseous precursor to the film too far uphill, by a mean 1.6 to 1.9 eV a molecule (47% to 57% of the mean size). Their spread doesn't show this error, and how it's shared among the steps is unknown."], "members": [{"member": "Ni(111)", "rev-vdW-DF2": 0.39, "r²SCAN+rVV10": 0.32, "optB88-vdW": 0.34, "RPBE": 0.72}, {"member": "NiAl(100)", "note": "On a rigid slab the saddle has no imaginary mode, so its lowest one is left out of the rates. ", "rev-vdW-DF2": 0.83, "r²SCAN+rVV10": 0.96, "optB88-vdW": 0.82, "RPBE": 0.96}, {"member": "NiAl(110)", "rev-vdW-DF2": 0.52, "r²SCAN+rVV10": 0.58, "optB88-vdW": 0.54, "RPBE": 0.87}, {"member": "NiSi(010)", "note": "On the lowest proposed path DFT found no saddle, and its start relaxed straight to the products. ", "r²SCAN+rVV10": 0.4, "optB88-vdW": 0.36, "RPBE": 0.48}, {"member": "NiSi(111)", "note": "On a rigid slab the saddle has no imaginary mode, so its lowest one is left out of the rates.", "rev-vdW-DF2": 0.81, "r²SCAN+rVV10": 0.83, "optB88-vdW": 0.88, "RPBE": 1.14}, {"member": "Ni₂Al₃(10-11)", "note": "On a rigid slab the saddle has no imaginary mode, so its lowest one is left out of the rates. The minimum just after the top lies 0.40 eV below the products apart, so the way back from there is that much higher.", "rev-vdW-DF2": 0.67, "r²SCAN+rVV10": 0.78, "optB88-vdW": 0.65, "RPBE": 0.59}, {"member": "δ-Ni₂Si(100)", "rev-vdW-DF2": 0.34, "r²SCAN+rVV10": 0.42, "optB88-vdW": 0.29, "RPBE": 0.23}]}]}